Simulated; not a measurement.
{"formula": "C6H8Cl2N2Pd", "space_group": "P2/c", "property": "effective masses", "method": {"name": "r²SCAN+rVV10 without spin–orbit coupling or phonons, as the bare bands' conductivity masses, averaged over each edge's carriers at 300 K", "program": "The DFT code and BoltzTraP2 26.3.1", "known_error": "We have no test on crystals of molecules or on the edges of a gap that may lie between d levels, whose masses depend strongly on the functional, and whose real carriers often hop as small polarons."}, "notes": ["A carrier's mass is the harmonic mean over directions.", "The distance to the next band is the least at one k-point, among the states within 0.1 eV of the edge.", "Values are capped at 50 mₑ. A heavier mass is only rough, and the interpolation's noise can make it far too light.", "Coordinates of k are in the reciprocal axes of the conventional cell."], "caution": "Some of these results are doubtful; see the notes after them.", "structure": {"cell": {"a": 6.931, "b": 10.367, "c": 6.566, "beta": 116.03}, "sites": [["N", "4g", 0.215, 0.1457, 0.313], ["H", "4g", 0.1943, 0.4081, 0.8129], ["H", "4g", 0.2763, 0.1376, 0.1965], ["H", "4g", 0.34, 0.1366, 0.4712], ["H", "4g", 0.3947, 0.3833, 0.3791], ["Pd", "2e", 0, 0.0002, 0.25], ["C", "4g", 0.1098, 0.2697, 0.2854], ["C", "4g", 0.1106, 0.5006, 0.2867], ["C", "4g", 0.2221, 0.3851, 0.3231], ["Cl", "4g", 0.2707, 0.1528, 0.8419]], "relaxed_in": "r²SCAN+rVV10", "starting_structure": "a measured one from the Crystallography Open Database"}, "values": {"electron_mass_mₑ": 2.0, "electron_masses_by_direction_mₑ": {"at 5° from the normal to the bc plane": 0.86, "along b": 5.8, "at 5° from c": 7.7}, "electron_density_of_states_mass_mₑ": 2.8, "effective_density_of_conduction_states_at_300_K_per_cm3": 1.2e+20, "conduction_bottom_at": "zone-boundary point k = (0.5, 0, 0)", "distance_to_the_next_conduction_band_eV": 0.29, "hole_mass_mₑ": 1.2, "hole_masses_by_direction_mₑ": {"at 3° from c": 0.42, "at 3° from the normal to the bc plane": 7.2, "along b": "over 50"}, "hole_density_of_states_mass_mₑ": 3.3, "effective_density_of_valence_states_at_300_K_per_cm3": 1.5e+20, "valence_top_at": "Γ", "distance_to_the_next_valence_band_eV": 0.93}, "ground_state": {"method": "r²SCAN+rVV10", "program": "dft", "energy_above_hull_meV_per_atom": 206, "magnetic_order": "none"}, "notes_on_the_results": {"notes": ["Holes, whose edge lies at Γ: 0.42 mₑ at 3° from c, 7.20 at 3° from the normal to the bc plane and 680 along b, with a harmonic mean of 1.20. Their density-of-states mass, with all bands and valleys, is 3.26 mₑ. At the edge's own wavevector, the next band lies 1.11 eV lower. Among the states within 0.1 eV of the edge, that vertical distance falls to about 0.93 eV.", "The gap of these bands, 1.54 eV, is well under HSE06's with spin–orbit coupling, 2.99, so their edges may be other states than the real ones, or have other shapes.", "The remaining notes are on the crystal's structure and ground state.", "In our tests on crystals of molecules, so narrow a gap in r²SCAN+rVV10 was typically 25 to 40% narrower than HSE06's."]}, "run_times": {"this_property": ["r²SCAN+rVV10 single point with band energies, 6 runs (38 atoms, 24 k-points): from 11 s (bands at 48 k-points) to 31 s (bands at 320 k-points) on 16 vCPUs (AMD EPYC), summing to 2.1 min.", "BoltzTraP2, band interpolation and Boltzmann transport (38 atoms, 3 bands, 749 irreducible k-points): 16 s on 4 vCPUs (Intel Xeon).", "Together these used 34 vCPU-minutes."]}}